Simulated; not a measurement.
{"film": "amorphous In–Ga–Zn oxide (In:Ga:Zn = 3:1:2)", "defect": "one added H", "method": "Plane-wave PAW DFT in VASP 6.6.1, with the potentials In_d, Ga_d_GW, Zn, O and H, at 450 eV, in a periodic amorphous cell of about 72 metal atoms, made self-consistent at the one k-point (¼, ¼, ¼). Each run begins with a rough one in PBEsol, which in a charged cell gives a BRMIX warning, as it starts from neutral atoms. Every run is a single point at a structure that r²SCAN relaxed in our DFT code, in a cell that a learned potential had quenched. A defect's structure is a minimum from a search about one site. It needn't be the lowest there, nor its charge the stable one. The cell has one defect for about 100 O, and a uniform background cancels any charge. Its O are matched to the perfect film's by the least movement, which also names any vacant site, and a distance from the defect is from the nearest of that site and its H. r²SCAN and LAK are meta-GGAs, and HSE06 is a screened hybrid. A quadrupole coupling, as NMR sees it, is C_Q = eQV_zz/h, where V_zz is the largest principal value in size of the electric field gradient at the nucleus, with the atoms at rest and no spin. η is that tensor's asymmetry, from 0 to 1, and near 1 the sign of C_Q means little. Q is 2.85783 for ²H, −25.58 for ¹⁷O, 772 for ¹¹⁵In, 107 for ⁷¹Ga and 122 for ⁶⁷Zn, in mb (Pyykkö, Mol. Phys. 116, 1328, 2018), the last good to 8%. The cores are frozen, so their polarisation is left out. The atoms described are any H, any hydroxyl's O, the nearest metal to any H on metal and, where electrons are trapped, the nearby metal or pair of metals whose spheres gain most s electrons in r²SCAN. Beside an H, those must also match the metals that hold the electrons in our DFT code. If that leaves no O or no metal, the most changed one is added, which is that within 4 Å whose 1s level the defect moves most, up or down. In, Ga and Zn count as bonded to O within 2.65, 2.35 and 2.5 Å, and to H within 2.45, 2.2 and 2.25, and H to O within 1.3.", "film's_making": "The film is modelled by 7 cubic, periodic and stoichiometric cells of 168 atoms, with no surface and no hydrogen of their own. A learned potential cooled each from a melt, at 10 K/ps from 1,900 to 700 K, at no pressure. 1 more of this film's cells was dropped for beginning to crystallise. r²SCAN relaxed the cells to zero pressure, though a cube keeps a shear stress of about 1 GPa, and aged them: it put a vacancy (neutral, and +2) or a proton at each O, or a hydride beside each metal atom, relaxed, undid that and relaxed again, and kept any form that was over 0.04 eV lower with no O–O or metal–metal bond. A wider search can still find lower ones. A sputtered or ALD film isn't made so, and its structure may differ.", "known_errors": "Against PySCF's r²SCAN with all electrons in 11 small molecules, the gradients at In, Ga and Zn were on average 10 to 12% too small with the usual potentials, and 2 to 4% with semicore ones, which free the next s and p shells. With either they were about 4% too small at O, and 3% too large at H. In four cells of amorphous InGaZnO₄, semicore potentials raised In's by 10%, Ga's by 9% and Zn's by 4%. No value here is corrected for that. In five defects' cells with the usual potentials, a cutoff of 600 eV or four k-points moved an element's in r²SCAN by under 1% on average. No larger cell was tried, and no second code has repeated a film.", "lab_check": "Against seven measured couplings of Zn, Ga and O in crystalline oxides and hydroxides, r²SCAN's median miss was 20%, which misses our bar of 15%, LAK's 20% and HSE06's 18%. r²SCAN's were 20 to 26% too small at three Ga, 43% at the one Zn, and up to 17% too large at three O. With semicore potentials, which we tried afterwards, its median miss was 18%. We found none at In or H, or in a film.", "series": "Quadrupole couplings: added H atoms in amorphous In–Ga–Zn oxide (In:Ga:Zn = 3:1:2)", "cell": {"name": "cell 7, site 103", "atoms_with_no_defect": "In36 Ga12 Zn24 O96", "side_Å": 12.89, "film's_density_g/cm³": 6.19}, "charge": "−1", "hydrogen_is": "H on metal", "atoms_within_4_Å_of_the_defect_or_described_below,_by_their_numbers_in_this_cell,_xyz_in_Å": "H 168: 0.00 0.00 0.00; In 5: -1.60 -0.73 0.30; In 8: 0.81 1.39 1.29; O 102: -0.52 2.46 0.11; O 140: 2.27 -0.13 1.16; Zn 60: 1.57 -2.04 0.58; O 78: 0.18 -2.66 -0.72; O 99: -1.87 -0.64 -1.97; O 114: -0.76 -2.04 1.80; O 103: 1.61 -0.49 -2.45; O 113: 2.08 2.12 -0.61; O 110: -0.27 0.53 2.99; Ga 46: 0.49 2.71 -1.42; In 24: 3.04 0.18 -0.87; O 137: -2.85 0.67 1.22; O 144: -0.25 1.73 -2.78; In 10: -0.27 -1.86 -2.74; Ga 45: -1.97 1.11 -2.62; O 151: -2.79 -2.47 -0.15; In 28: 0.60 -1.60 3.45; In 31: -2.54 2.87 0.52; In 23: -1.25 -3.68 0.60; O 129: -3.02 2.07 -1.48; O 96: 3.16 -2.20 -1.07", "about_this_form": ["This form came from a search for H on metal, which usually isn't the lowest at this charge: in r²SCAN a hydroxyl beside a metal–metal bond is often lower."], "nuclei": [{"nucleus": "²H of atom 168", "is": "an H on metal", "neighbours_(and_how_many_O_each_metal_has)": "In at 1.79 Å (4 O), In at 2.06 Å (5 O); nearest O at 2.52 and 2.55 Å", "C_Q_MHz": {"r²SCAN": 0.055, "LAK": 0.058, "HSE06": 0.056}, "η": {"r²SCAN": 0.3, "LAK": 0.29, "HSE06": 0.31}}, {"nucleus": "¹⁷O of atom 102", "is": "the most changed O within 4 Å", "neighbours_(and_how_many_O_each_metal_has)": "Ga at 1.85 Å (4 O), In at 2.08 Å (5 O), In at 2.10 Å (6 O)", "from_the_defect_Å": 2.51, "in_the_perfect_film": "Ga at 1.88 Å (4 O), In at 2.08 Å (5 O), In at 2.13 Å (6 O)", "moved_from_there_Å": 0.45, "in_the_perfect_film_in_r²SCAN": {"C_Q_MHz": 3.31, "η": 0.35}, "C_Q_MHz": {"r²SCAN": 5.06, "LAK": 4.7, "HSE06": 5.31}, "η": {"r²SCAN": 0.21, "LAK": 0.26, "HSE06": 0.17}}, {"nucleus": "¹¹⁵In of atom 5", "is": "the nearest metal to an H on metal", "neighbours": "O at 2.08, 2.16, 2.16 and 2.29 Å; H at 1.79 Å; nearest metal In at 2.99 Å", "from_the_defect_Å": 1.79, "in_the_perfect_film": "O at 2.12, 2.17, 2.19, 2.26 and 2.34 Å; nearest metal In at 3.04 Å", "moved_from_there_Å": 0.28, "in_the_perfect_film_in_r²SCAN": {"C_Q_MHz": 126, "η": 0.78}, "C_Q_MHz": {"r²SCAN": -203, "LAK": -204, "HSE06": -211}, "η": {"r²SCAN": 0.56, "LAK": 0.55, "HSE06": 0.57}}], "other_atoms_within_4_Å": {"columns": "the atom (and its neighbours), its distance from the defect in Å, C_Q in MHz in the perfect film in r²SCAN, the same here in r²SCAN, LAK and HSE06, and η here in r²SCAN", "rows": ["In 8 (5 O and 1 H, was 5 O) 2.06 -310 210 209 220 0.40", "O 140 (In2Zn2, was In3Zn) 2.55 4.30 -3.33 -3.27 -3.39 0.47", "Zn 60 (4 O, was 5 O) 2.64 25.5 -27.6 -28.1 -28.5 0.77", "O 78 (In3Zn) 2.76 -1.59 -1.57 -1.54 -1.58 0.98", "O 99 (In2GaZn) 2.79 2.39 -2.17 -2.02 -2.30 0.33", "O 114 (In3, was In3Zn) 2.82 4.17 4.79 4.45 5.04 0.50", "O 103 (In4) 2.97 2.23 -2.41 -2.27 -2.55 0.34", "O 113 (In2GaZn) 3.04 2.98 3.92 3.77 3.98 0.32", "O 110 (In4) 3.05 -1.62 -1.78 -1.67 -1.88 0.58", "Ga 46 (4 O) 3.10 18.8 11.8 11.7 12.1 0.56", "In 24 (6 O) 3.16 -69 133 132 139 0.79", "O 137 (In3Zn) 3.17 -3.39 -2.18 -2.04 -2.30 0.79", "O 144 (InGa2) 3.29 5.41 5.50 5.08 5.74 0.31", "In 10 (6 O) 3.32 158 195 194 203 0.88", "Ga 45 (4 O) 3.46 11.4 7.8 7.8 8.1 0.68", "O 151 (In2Zn2) 3.73 2.19 2.47 2.32 2.63 0.44", "In 28 (5 O) 3.85 -381 -338 -336 -357 0.70", "In 31 (6 O) 3.87 -66 63 63 67 0.61", "In 23 (5 O) 3.94 -215 -208 -206 -222 0.59", "O 129 (InGa2) 3.95 4.95 4.94 4.49 5.18 0.77", "O 96 (In2GaZn, was In2Ga) 4.00 4.79 4.45 4.17 4.63 0.48"]}, "run_times": ["r²SCAN ground state, with core levels and field gradients, in VASP, 2 runs (168 to 169 atoms): 616 to 721 s each on 16 vCPUs (AMD EPYC).", "LAK ground state, with core levels and field gradients, in VASP (169 atoms): 639 s on 16 vCPUs (Intel Xeon).", "HSE06 ground state, with core levels and field gradients, in VASP (169 atoms): 3,176 s on 16 vCPUs (AMD EPYC)."]}